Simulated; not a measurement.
{"film": "amorphous In–Ga–Zn oxide (In:Ga:Zn = 2:3:1)", "defect": "an oxygen vacancy", "method": "Plane-wave PAW DFT in VASP 6.6.1, with the potentials In_d, Ga_d_GW, Zn, O and H, at 450 eV, in a periodic amorphous cell of about 72 metal atoms, made self-consistent at the one k-point (¼, ¼, ¼). Each run begins with a rough one in PBEsol, which in a charged cell gives a BRMIX warning, as it starts from neutral atoms. Every run is a single point at a structure that r²SCAN relaxed in our DFT code, in a cell that a learned potential had quenched. A defect's structure is a minimum from a search about one site. It needn't be the lowest there, nor its charge the stable one. The cell has one defect for about 100 O, and a uniform background cancels any charge. Its O are matched to the perfect film's by the least movement, which also names any vacant site, and a distance from the defect is from the nearest of that site and its H. r²SCAN and LAK are meta-GGAs, and HSE06 is a screened hybrid. A shift is a core electron's binding energy, as XPS sees it, less its element's mean in the perfect cell. An initial-state shift has no hole, and is that of the depth of r²SCAN's 1s level, for the metals too. A shift with the hole comes from the cost in total energy of taking an electron from one atom's O 1s, In 3d, Ga 2p or Zn 2p shell and out of the cell, while the valence electrons relax, without spin, and the atoms and the other core electrons are held. That cost less the 1s level's depth is set against its mean over eight O, or two atoms of that metal, drawn at random from the perfect cell, and the difference is added to the initial-state shift. A defect's cell is aligned with the perfect one on the levels of the half of the atoms that lie furthest from the defect. The atoms described are any hydroxyl's O, the nearest metal to any H on metal and, where electrons are trapped, the nearby metal or pair of metals whose spheres gain most s electrons in r²SCAN. Beside an H, those must also match the metals that hold the electrons in our DFT code. If that leaves no O or no metal, the most changed one is added, which is that within 4 Å whose 1s level the defect moves most, up or down. In, Ga and Zn count as bonded to O within 2.65, 2.35 and 2.5 Å, and to H within 2.45, 2.2 and 2.25, and H to O within 1.3.", "film's_making": "The film is modelled by 8 cubic, periodic and stoichiometric cells of 174 atoms, with no surface and no hydrogen of their own. A learned potential cooled each from a melt, at 10 K/ps from 1,900 to 700 K, at no pressure. r²SCAN relaxed the cells to zero pressure, though a cube keeps a shear stress of about 1 GPa, and aged them: it put a vacancy (neutral, and +2) or a proton at each O, or a hydride beside each metal atom, relaxed, undid that and relaxed again, and kept any form that was over 0.04 eV lower with no O–O or metal–metal bond. A wider search can still find lower ones. A sputtered or ALD film isn't made so, and its structure may differ.", "known_errors": "An initial-state shift can have the wrong sign beside a defect: in our first 450 or so defects, r²SCAN's hole added 0.4 to 1.0 eV at a hydroxyl, and took 0.3 to 1.0 eV from a metal with trapped electrons, 0.2 ± 0.1 from a hydride's metal and 0.1 ± 0.2 from an O beside a vacancy. Beside a charged defect that was alone, with no free carriers, the shifts would be roughly 0.2 eV higher for each positive charge and lower for each negative one, which can be 100% of them, and that isn't added. The few drawn atoms leave the zero of the shifts with a hole unsure by about 0.04 eV, or 8% of a shift of 0.5 eV. In five defects' cells, a cutoff of 600 eV or four k-points moved r²SCAN's shifts by at most 0.01 eV, or 2% of their mean size. Between gases, such shifts were within about 5% of those of PySCF with all electrons, though each metal had only two or three gases. No larger cell was tried, and no second code has repeated a film.", "lab_check": "Against hydroxyls' measured O 1s shifts in eight crystalline hydroxides and oxyhydroxides, r²SCAN's were 14% (0.16 eV) off on average, mostly too small, which passes our bar of 25%. LAK's and HSE06's were 12% off. In amorphous InGaZnO₄, ZnGa₂O₄ and ZnAl₂O₄, seven separations of O 1s from a metal's line, less the same in that metal's own oxide, were 92% (0.23 eV) off in r²SCAN, which misses that bar, though the sources themselves scatter by 0.1 to 0.3 eV. The shifts of metal–metal bonds in GaSe and InSe had the right sign and were 33% too small, but are too few for a test. No shift at a vacancy or a hydride was checked.", "series": "XPS shifts: oxygen vacancies in amorphous In–Ga–Zn oxide (In:Ga:Zn = 2:3:1)", "cell": {"name": "cell 7, site 98", "atoms_with_no_defect": "In24 Ga36 Zn12 O102", "side_Å": 12.98, "film's_density_g/cm³": 5.81}, "charge": "0", "metals_about_the_vacant_site_in_the_perfect_film": "Ga2Zn", "atoms_within_4_Å_of_the_defect_or_described_below,_by_their_numbers_in_this_cell,_xyz_in_Å": "the vacant site: 0.00 0.00 0.00; Ga 50: 1.00 -0.53 1.00; Zn 62: -1.42 0.47 0.95; In 22: 0.05 1.99 -1.47; O 104: 1.19 0.49 -2.30; O 110: -1.51 0.60 -2.28; O 77: -1.26 2.52 0.07; O 113: 2.65 -1.01 0.18; O 87: 1.80 1.05 2.02; Ga 28: -1.51 -1.26 -2.23; O 90: 0.89 -2.11 2.03; Zn 64: 2.78 -0.39 -1.57; O 108: -2.61 -1.77 -0.84; O 103: -0.08 -2.42 -2.29; O 154: -1.64 -1.50 2.56; O 111: -1.62 1.43 2.70; O 96: -3.42 0.73 0.36; O 157: 1.74 3.06 -0.51; Ga 48: 2.57 2.38 1.02; In 2: -0.86 -3.31 2.05", "about_this_form": ["The perfect film here is a lower form of the cell, to which the search for this defect led, though the drawn atoms are the first form's."], "atoms": [{"line": "O 1s of atom 104", "is": "the most changed O within 4 Å", "neighbours_(and_how_many_O_each_metal_has)": "Zn at 1.96 Å (4 O), In at 2.06 Å (5 O), In at 2.10 Å (5 O)", "from_the_defect_Å": 2.63, "in_the_perfect_film": "Ga at 1.98 Å (5 O), Zn at 2.04 Å (4 O), In at 2.11 Å (5 O), Ga at 2.21 Å (5 O)", "moved_from_there_Å": 0.96, "initial-state_shift_in_r²SCAN_eV": -0.74, "of_which_the_change_from_the_perfect_film_eV": -0.49, "shift_with_the_hole_eV": {"r²SCAN": -1.01, "LAK": -1.05, "HSE06": -1.03}}, {"line": "Ga 2p of atom 50", "is": "a metal with a share of the trapped electrons", "neighbours": "O at 1.89, 1.91 and 2.04 Å; nearest metal Zn at 2.62 Å", "from_the_defect_Å": 1.51, "in_the_perfect_film": "O at 1.82, 1.83, 1.87 and 1.91 Å; nearest metal Zn at 3.16 Å", "moved_from_there_Å": 0.41, "s_electrons_gained_in_r²SCAN": 0.13, "initial-state_shift_in_r²SCAN_eV": -0.14, "of_which_the_change_from_the_perfect_film_eV": -0.27, "shift_with_the_hole_eV": {"r²SCAN": -0.72, "LAK": -0.74, "HSE06": -0.76}}], "other_atoms_within_4_Å": {"columns": "the atom (and its neighbours), its distance from the defect in Å, its initial-state shift in r²SCAN, and the change in that from the perfect film, in eV", "rows": ["Zn 62 (3 O, was 4 O) 1.77 0.35 0.34", "In 22 (5 O) 2.47 -0.01 -0.23", "O 110 (In2Ga) 2.79 0.03 -0.26", "O 77 (In2Zn2) 2.82 -0.32 0.06", "O 113 (InGaZn) 2.85 -0.39 -0.29", "O 87 (InGa2) 2.90 0.33 -0.46", "Ga 28 (4 O, was 5 O) 2.97 0.34 0.13", "O 90 (InGa2) 3.06 -0.60 -0.37", "Zn 64 (4 O) 3.22 -0.23 -0.21", "O 108 (InGa2) 3.26 0.10 0.32", "O 103 (Ga2Zn) 3.33 0.24 0.39", "O 154 (InGaZn) 3.39 -0.22 -0.11", "O 111 (InGaZn) 3.46 -0.35 -0.12", "O 96 (Ga2Zn) 3.51 0.02 -0.09", "O 157 (In3Ga) 3.56 0.11 -0.01", "Ga 48 (4 O) 3.65 0.10 -0.15", "In 2 (5 O) 3.99 -0.17 -0.12"]}, "initial-state_shifts_in_r²SCAN_of_the_cell's_101_O": {"mean_change_from_the_perfect_film_of_the_12_within_4_Å_eV": -0.12, "greatest_eV": {"here": 0.92, "at_the_same_sites_in_the_perfect_film": 0.79}, "number_over_+0.8_eV": {"here": 3, "at_the_same_sites_in_the_perfect_film": 0}}, "mean_seconds_for_one_hole_on_16_vCPUs,_with_the_last_two_starting_from_r²SCAN's_orbitals": {"the start in PBEsol": 258, "r²SCAN": 452, "LAK": 530, "HSE06": 2941}, "run_times": ["r²SCAN ground state, with core levels and field gradients, in VASP, 2 runs (173 to 174 atoms): 681 to 788 s each on 16 vCPUs (AMD EPYC, Intel Xeon).", "single points with a core hole in r²SCAN, then LAK, then HSE06, in VASP, 2 runs (173 atoms): 3,285 to 5,081 s each on 16 vCPUs (AMD EPYC).", "LAK ground state, with core levels and field gradients, in VASP (173 atoms): 1,065 s on 16 vCPUs (AMD EPYC).", "HSE06 ground state, with core levels and field gradients, in VASP (173 atoms): 3,768 s on 16 vCPUs (AMD EPYC)."]}